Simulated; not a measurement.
{"formula": "TlCuPu2O8", "space_group": "Cmmm", "property": "relaxed structure and formation energy", "method": {"name": "r²SCAN", "program": "dft", "known_error": "On compounds of Pa to Cm in our tests, with or without rVV10, it missed over 50 measured formation enthalpies by 0.07 to 0.08 eV per atom and 147 volumes by 2.2% on average."}, "notes": ["A learned potential took the relaxation's first steps, and DFT finished it. No distortion of lower symmetry was looked for, except any that an order of spins or orbitals brings, so the crystal may be unstable against one.", "The values with spin–orbit coupling rest on a further run, with no atom moved and the spins started along c. All the others leave it out. With Pa to Cm we haven't tested the coupling's effect on the formation energy against measurement, and it can differ much between functionals and between programs.", "The hull is built from a list of measured and predicted phases of these elements, in the same method. Most of those were relaxed by a learned potential and then loosely by DFT, which in a few left the potential's cell as it was.", "In our tests the cohesive energies of 22 transition metals missed by 0.4 eV per atom on average, and a compound carries its elements' errors in proportion.", "In our tests the cohesive energies of Th to Cm missed by up to 1 eV per atom.", "Without spin–orbit coupling, which lowers free atoms of Tl, Pb, Bi and Po, the cohesive energy is too high.", "The density takes Pu's mass number as 244.", "A label such as O1 counts that element's sites, in the structure's order.", "The formation energy is relative to hcp Tl, fcc Cu, distorted δ-Pu (not its usual form, antiferromagnetic in r²SCAN, unlike the real metal) and O₂ molecules.", "Our list of phases has no other structure of this formula, so none was compared.", "r²SCAN binds monovalent Cu in oxides too weakly against divalent Cu and the metal, by about 0.1 eV for each Cu atom in our test against measurement. So it makes Cu₂O unstable against CuO and Cu, though the real one is stable.", "A partly filled 5f shell has several states in r²SCAN, and a calculation can end in one that is up to 0.1 eV per atom above the lowest, with another gap and another ranking of the magnetic orders.", "The moments on plutonium are the spins alone, without the orbital moment, which opposes the spin and is usually as large or larger. The real moments on plutonium, and their order, may be quite different, or they may vanish.", "Plutonium has no stable isotope, so this crystal is radioactive.", "Without a U, r²SCAN can turn an insulating oxide or halide with moments into a metal.", "r²SCAN can give a metal moments that are too large, or that the real one lacks, and can choose the wrong order."], "caution": "Some of these results are doubtful; see the notes after them.", "structure": {"cell": {"a": 6.659, "b": 6.456, "c": 7.434}, "sites": [["Tl", "2a", 0, 0, 0], ["Cu", "2d", 0, 0, 0.5], ["Pu", "4l", 0, 0.5, 0.2645], ["O", "4i", 0, 0.3102, 0], ["O", "4j", 0, 0.2929, 0.5], ["O", "8o", 0.2159, 0, 0.2686]], "relaxed_in": "r²SCAN", "before_relaxation": {"source": "a calculated one from the Alexandria database", "space_group": "Cmmm", "cell": {"a": 6.807, "b": 6.864, "c": 7.011}, "sites": [["Tl", "2a", 0, 0, 0], ["Cu", "2d", 0, 0, 0.5], ["Pu", "4l", 0, 0.5, 0.2591], ["O", "4i", 0, 0.3142, 0], ["O", "4j", 0, 0.3064, 0.5], ["O", "8o", 0.2114, 0, 0.2648]]}}, "values": {"formation_energy_eV_per_atom": -1.991, "energy_above_hull_meV_per_atom": 101, "cohesive_energy_eV_per_atom": 4.92, "band_gap_eV": 0.0, "states_at_fermi_level_per_eV_per_atom": 0.09, "unenhanced_sommerfeld_coefficient_mJ_per_K2_per_mol_of_atoms": 0.21, "density_g_per_cm3": 9.19, "volume_Å3_per_atom": 13.32, "magnetic_order": "antiferromagnetic", "kind_of_order_is_decided_in_this_method": true, "net_moment_μB_per_formula_unit": 0.0, "formation_energy_with_spin_orbit_eV_per_atom": -2.044, "band_gap_with_spin_orbit_eV": 0.0, "states_at_fermi_level_with_spin_orbit_per_eV_per_atom": 0.13, "dimensions_of_bonding": 3, "is_polar": false, "nearest_neighbours_Å": {"Cu–O": 1.89, "Pu–O": 1.89, "Tl–O": 2.0}, "neighbours": {"Tl": "6 O (2 at 2.00 and 4 at 2.46 Å, the nearest two 180° apart)", "Cu": "6 O (2 at 1.89 and 4 at 2.24 Å, the nearest two 180° apart) [CuO₆ octahedron, uneven bonds, angles 80 to 100°]", "Pu": "6 O (2 at 1.89, 2 at 2.20 and 2 at 2.32 Å, the nearest two 178° apart)", "O1": "1 Tl at 2.00 Å and 2 Pu at 2.32 Å", "O2": "1 Cu at 1.89 Å and 2 Pu at 2.20 Å", "O3": "1 Pu at 1.89 Å, 1 Cu at 2.24 Å and 1 Tl at 2.46 Å"}, "shortest_distances_of_other_pairs_Å": {"Pu–Pu": 3.5, "Cu–Pu": 3.67, "Tl–Cu": 3.72, "Tl–Pu": 3.78}, "lowest_mixture_of_other_formulas": [{"formula": "PuO2", "space_group": "Fm-3m", "share_of_atoms": 0.5, "formation_energy_eV_per_atom": -3.581, "structure_is_from": "the Materials Project"}, {"formula": "TlCu2O4", "space_group": "I4_1/a", "share_of_atoms": 0.292, "formation_energy_eV_per_atom": -0.745, "structure_is_from": "our own calculations"}, {"formula": "O2", "space_group": "C2/m", "share_of_atoms": 0.104, "formation_energy_eV_per_atom": -0.028, "structure_is_from": "the Materials Project"}, {"formula": "Tl2O3", "space_group": "Ia-3", "share_of_atoms": 0.104, "formation_energy_eV_per_atom": -0.783, "structure_is_from": "the Materials Project"}], "energy_above_that_mixture_meV_per_atom": 101}, "notes_on_the_results": {"notes": ["The states at the Fermi level are averaged over about 0.1 eV. Its bands overlap so little that this average may be what gives it most of them, so they and the Sommerfeld coefficient are only rough.", "Through its 6 O, Tl shares edges with 2 Cu, and corners with 8 Pu. Through its 6 O, Cu shares edges with 2 Tl, and corners with 8 Pu. Through its 6 O, Pu shares edges with 2 Pu, and corners with 4 Tl and 4 Cu.", "Any gap is under 0.05 eV, as the valence and conduction bands touch or nearly do. They are at most 0.04 eV apart. r²SCAN puts the filled 5f levels of plutonium too high and the empty ones too low, which can close a gap.", "With spin–orbit coupling any gap is at most 0.04 eV."]}, "run_times": {"relaxation_and_ground_state": ["The learned potential PET-OMat, first guess at the structure, which DFT may not use (12 atoms): 12 s on 4 vCPUs (AMD EPYC).", "r²SCAN single point, 9 runs (12 atoms): from 14 s (150 k-points, light settings) to 54 s (256 k-points, spin-polarised) on 4 vCPUs (AMD EPYC), summing to 4.5 min.", "r²SCAN single point, 25 runs (spin-polarised): from 10 s (24 atoms, 96 k-points, light settings) to 2.6 min (24 atoms, 128 k-points, light settings) on 16 vCPUs, summing to 19 min.", "r²SCAN relaxation, 4 runs (spin-polarised): from 77 s (24 atoms, 300 k-points, 5 steps) to 2.4 min (12 atoms, 256 k-points, 7 steps) on 16 vCPUs, summing to 7.2 min.", "r²SCAN single point with band energies, 2 runs (24 atoms, 300 k-points, spin-polarised): 36 s (bands at 26 k-points) and 92 s (bands at 148 k-points) on 16 vCPUs.", "r²SCAN single point with density of states (24 atoms, 64 k-points, 512-point k-mesh for the density of states, spin-polarised): 21 s on 16 vCPUs (AMD EPYC).", "r²SCAN+SOC single point with density of states (24 atoms, 64 k-points, 512-point k-mesh for the density of states): 7.0 min on 16 vCPUs (AMD EPYC).", "r²SCAN+SOC single point with band energies (24 atoms, 64 k-points, bands at 14 k-points): 4.9 min on 16 vCPUs (AMD EPYC).", "Together these used 11 vCPU-hours."]}}